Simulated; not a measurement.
{"formula": "ZrCoIn", "space_group": "Pmma", "property": "magnetic ground state among collinear orders", "method": {"name": "r²SCAN", "program": "dft", "known_error": "On metals of V to Ni other than oxides and halides in our tests, it told rightly whether a magnet has a net moment or is an antiferromagnet in 82 of 96, made strong magnets' net moments 14% too large on average, and gave moments to 13 of 22 that have no magnetic order. Its competing phases and elements may have used any of our builds. Put on one zero, their energies agreed within 0.13 meV per atom in nine of ten, but about one magnetic run in fifty ended in another state."}, "notes": ["The moments are spins alone, and a site's is that within a sphere whose radius is about 0.4 of its atom's shortest bond.", "A label such as Zr1 counts that element's sites, in the structure's order.", "r²SCAN puts the magnetic metals Cr, Fe and Co too low in energy beside many of their compounds, so one that has been made can seem unstable, most of all where that element is among its competing phases.", "Plain r²SCAN's moments in the antiferromagnetic metals that we tested were about right where the measured ones are large, but 1 to 2 μB too high where those are about 2 μB or less. Plain r²SCAN also gives moments, small or large, to many metals that have no magnetic order."], "caution": "Some of these results are doubtful; see the notes after them.", "structure": {"cell": {"a": 13.002, "b": 3.306, "c": 7.487}, "sites": [["Zr", "2e", 0.25, 0, 0.1731], ["Zr", "4i", 0.0505, 0, 0.7964], ["Co", "2e", 0.25, 0, 0.5554], ["Co", "4j", 0.0924, 0.5, 0.07], ["In", "2f", 0.25, 0.5, 0.8297], ["In", "4j", 0.1095, 0.5, 0.4337]], "relaxed_in": "r²SCAN", "starting_structure": "a calculated one from the Alexandria database"}, "values": {"magnetic_order": "antiferromagnetic", "kind_of_order_is_decided_in_this_method": false, "net_moment_μB_per_formula_unit": 0.0, "site_moments_μB": {"Zr1": [0.12, -0.12], "Zr2": [0.03, -0.03], "Co1": [1.26, -1.26], "Co2": [1.1, -1.1]}, "list_of_orders": [{"order": "the ground state's order (spins opposed in all of the Co2–Co2 pairs at 2.58 Å, none at 4.13 Å, all of the Co1–Co2 pairs at 4.48 Å, none at 4.65 Å and none of the Co1–Co1 pairs at 6.56 Å)", "energy_meV_per_magnetic_atom": -40}, {"order": "spins opposed in all of the Co2–Co2 pairs at 2.58 Å, all at 4.13 Å, half of the Co1–Co2 pairs at 4.48 Å, half at 4.65 Å and all of the Co1–Co1 pairs at 6.56 Å", "energy_meV_per_magnetic_atom": -37}, {"order": "spins opposed in all of the Co2–Co2 pairs at 2.58 Å, all at 4.13 Å, half of the Co1–Co2 pairs at 4.48 Å, half at 4.65 Å and none of the Co1–Co1 pairs at 6.56 Å", "energy_meV_per_magnetic_atom": -37}, {"order": "parallel spins (0.8 μB on Co)", "energy_meV_per_magnetic_atom": 0}]}, "ground_state": {"method": "r²SCAN", "program": "dft", "energy_above_hull_meV_per_atom": 50}, "notes_on_the_results": {"notes": ["By their coarse meshes of k-points, the list's energies can be several meV off.", "Learned potentials relaxed some other structures of this formula and put them higher, and DFT didn't calculate them, so one may still be lower.", "The magnetic order is undecided, since the lowest states are too close to rank with confidence. One of them has a net moment of 0.3 μB per formula unit, and the values are for another. Spins are opposed in all of the Co2–Co2 pairs at 2.62 Å and in none of the Co1–Co1 pairs at 3.31 Å.", "This is the lowest state found from 35 collinear starts. The list's distances and energies, per Co, are from rougher runs with fewer k-points, on the structure relaxed from parallel spins. With the two compared states relaxed and with the full k-points, this state lies 44 meV per Co below parallel spins. The list leaves out further states, from −33 up."]}}